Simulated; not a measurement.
{"formula": "Ba2AgTl3", "space_group": "Cm", "property": "relaxed structure and formation energy", "method": {"name": "r²SCAN", "program": "our DFT code", "known_error": "On alloys and other crystals with few anions or none in our tests, it missed measured formation enthalpies by 0.05 eV per atom and volumes by 1.5% on average. Its competing phases and elements may have used any of our builds. Put on one zero, their energies agreed within 0.13 meV per atom in nine of ten, but about one magnetic run in fifty ended in another state."}, "notes": ["A learned potential took the relaxation's first steps, and DFT finished it. No distortion of lower symmetry was looked for, except any that an order of spins or orbitals brings, so the crystal may be unstable against one.", "The values with spin–orbit coupling rest on a further run, with no atom moved. All the others leave it out. In our tests on six compounds, our DFT code and VASP differed by 0.01 eV per atom on average in the coupling's effect on the formation energy.", "The hull is built from a list of measured and predicted phases of these elements, in the same method. Most of those were relaxed by a learned potential and then loosely by DFT, which in a few left the potential's cell as it was.", "In our tests the cohesive energies of 22 transition metals missed by 0.4 eV per atom on average, and a compound carries its elements' errors in proportion.", "Without spin–orbit coupling, which lowers free atoms of Tl, Pb, Bi and Po, the cohesive energy is too high.", "The states at the Fermi level are averaged over about 0.1 eV.", "A label such as Ba1 counts that element's sites, in the structure's order.", "The formation energy is relative to bcc Ba, fcc Ag and hcp Tl.", "Our list of phases has no other structure of this formula, so none was compared."], "structure": {"cell": {"a": 12.132, "b": 5.199, "c": 8.376, "beta": 131.94}, "sites": [["Ba", "2a", 0, 0, 0], ["Ba", "2a", 0.0817, 0, 0.5823], ["Ag", "2a", 0.3727, 0, 0.569], ["Tl", "2a", 0.3789, 0, 0.1885], ["Tl", "2a", 0.6922, 0, 0.9939], ["Tl", "2a", 0.7189, 0, 0.4069]], "relaxed_in": "r²SCAN", "before_relaxation": {"source": "a calculated one from the Alexandria database", "space_group": "Cm", "cell": {"a": 12.232, "b": 5.258, "c": 8.442, "beta": 131.77}, "sites": [["Ba", "2a", 0, 0, 0], ["Ba", "2a", 0.085, 0, 0.5861], ["Ag", "2a", 0.3752, 0, 0.5728], ["Tl", "2a", 0.3807, 0, 0.1928], ["Tl", "2a", 0.693, 0, 0.9928], ["Tl", "2a", 0.7199, 0, 0.4067]]}}, "values": {"formation_energy_eV_per_atom": -0.442, "energy_above_hull_meV_per_atom": 17, "cohesive_energy_eV_per_atom": 2.64, "band_gap_eV": 0.0, "states_at_fermi_level_per_eV_per_atom": 0.6, "unenhanced_sommerfeld_coefficient_mJ_per_K2_per_mol_of_atoms": 1.41, "density_g_per_cm3": 8.42, "volume_Å3_per_atom": 32.74, "magnetic_order": "none", "formation_energy_with_spin_orbit_eV_per_atom": -0.488, "band_gap_with_spin_orbit_eV": 0.0, "states_at_fermi_level_with_spin_orbit_per_eV_per_atom": 0.55, "dimensions_of_bonding": 3, "is_polar": true, "nearest_neighbours_Å": {"Ag–Tl": 2.95, "Tl–Tl": 3.1, "Ba–Tl": 3.51, "Ba–Ag": 3.58}, "neighbours": {"Ba1": "9 Tl at 3.51 to 3.81 Å, 3 Ag (1 at 3.79 and 2 at 3.84 Å) and 2 Ba at 4.23 and 4.28 Å", "Ba2": "3 Ag (2 at 3.58 and 1 at 3.61 Å), 9 Tl at 3.58 to 3.94 Å and 2 Ba at 4.23 and 4.28 Å", "Ag": "4 Tl (2 at 2.95, 1 at 3.04 and 1 at 3.24 Å) and 6 Ba at 3.58 to 3.84 Å", "Tl1": "3 Tl (2 at 3.10 and 1 at 3.21 Å), 1 Ag at 3.24 Å and 6 Ba at 3.58 to 3.81 Å", "Tl2": "1 Ag at 3.04 Å, 3 Tl (2 at 3.10 and 1 at 3.25 Å) and 6 Ba at 3.51 to 3.94 Å", "Tl3": "2 Ag at 2.95 Å, 2 Tl at 3.21 and 3.25 Å and 6 Ba at 3.59 to 3.87 Å"}, "lowest_mixture_of_other_formulas": [{"formula": "BaTl2", "space_group": "P6_3/mmc", "share_of_atoms": 0.75, "formation_energy_eV_per_atom": -0.514, "structure_is_from": "the Materials Project"}, {"formula": "BaAg2", "space_group": "P6/mmm", "share_of_atoms": 0.25, "formation_energy_eV_per_atom": -0.291, "structure_is_from": "the Materials Project"}], "energy_above_that_mixture_meV_per_atom": 17}, "notes_on_the_results": {"notes": ["The BaAg₂ in the mixture lies 7 meV per atom below a measured form, which is in space group Imma (COD 2009180).", "The relaxed crystal is itself among the listed phases, one from Alexandria.", "No moments survive from a start with parallel spins."]}, "run_times": {"relaxation_and_ground_state": ["The learned potential PET-MAD, first guess at the structure, which DFT may not use (6 atoms): 11 s on 4 vCPUs (Intel Xeon).", "Our DFT code, r²SCAN single point, 4 runs (6 atoms): from 17 s (45 k-points, spin-polarised) to 42 s (480 k-points) on 4 vCPUs (Intel Xeon), summing to 1.8 min.", "Our DFT code, r²SCAN relaxation (6 atoms, 180 k-points, 5 steps): 17 s on 16 vCPUs (Intel Xeon).", "Our DFT code, r²SCAN single point with band energies (6 atoms, 256 k-points, bands at 324 k-points): 19 s on 16 vCPUs (Intel Xeon).", "Our DFT code, r²SCAN single point with density of states (6 atoms, 108 k-points, 864-point k-mesh for the density of states): 13 s on 16 vCPUs (Intel Xeon).", "Our DFT code, r²SCAN+SOC single point with density of states (6 atoms, 108 k-points, 864-point k-mesh for the density of states): 49 s on 16 vCPUs (Intel Xeon).", "Together these used 34 vCPU-minutes."]}}